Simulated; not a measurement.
{"formula": "Sr3B6O11(OH)2", "space_group": "P-1", "property": "Bader charges", "method": {"name": "r²SCAN, with Bader's analysis of the density", "program": "our DFT code", "known_error": "In our tests on over 100 crystals, our DFT code's and VASP's mean charges of an element differed by 0.01 e in the median, and by about 0.3 e at most, in perchlorates, where our DFT code's match a calculation with all the electrons."}, "notes": ["Sites are numbered by element in the order of the structure's list, and are given only where an element's atoms differ by 0.05 e or more.", "A Bader charge is not an oxidation state: in a salt it's usually smaller, and in an alloy it also counts how the atoms share the space.", "Our own script averages the atoms' charges, and gives any maximum of the density on a bond between two like atoms of a non-metal or metalloid to those atoms.", "The remaining notes are on the crystal's structure and ground state.", "The gap in r²SCAN is typically 20 to 30% too narrow, by our tests."], "values": {"mean_charges_e": {"Sr": 1.68, "H": 0.61, "B": 2.43, "O": -1.6}, "charges_of_unlike_sites_e": {"O1": -1.64, "O2": -1.63, "O3": -1.59, "O4": -1.64, "O5": -1.61, "O6": -1.64, "O7": -1.63, "O8": -1.64, "O9": -1.63, "O10": -1.63, "O11": -1.48, "O12": -1.63, "O13": -1.43}, "mean_basin_volumes_Å3": {"Sr": 16.8, "H": 1.7, "B": 1.3, "O": 14.5}}, "structure": {"cell": {"a": 6.623, "b": 6.671, "c": 11.392, "alpha": 91.07, "beta": 94.46, "gamma": 93.24}, "sites": [["Sr", "2i", 0.0679, 0.3781, 0.2648], ["Sr", "2i", 0.3214, 0.2367, 0.9724], ["Sr", "2i", 0.3753, 0.7267, 0.4784], ["H", "2i", 0.2536, 0.6574, 0.9048], ["H", "2i", 0.486, 0.3577, 0.7454], ["B", "2i", 0.0531, 0.8541, 0.2766], ["B", "2i", 0.1158, 0.7795, 0.0652], ["B", "2i", 0.1767, 0.2361, 0.5596], ["B", "2i", 0.2646, 0.966, 0.7021], ["B", "2i", 0.3813, 0.979, 0.2016], ["B", "2i", 0.4595, 0.6613, 0.7719], ["O", "2i", 0.0121, 0.2752, 0.6253], ["O", "2i", 0.0114, 0.7287, 0.1639], ["O", "2i", 0.0346, 0.7247, 0.9575], ["O", "2i", 0.0584, 0.97, 0.7313], ["O", "2i", 0.2418, 0.3621, 0.4785], ["O", "2i", 0.2693, 0.8974, 0.2954], ["O", "2i", 0.2835, 0.0628, 0.5835], ["O", "2i", 0.3004, 0.8913, 0.0827], ["O", "2i", 0.3096, 0.7514, 0.6915], ["O", "2i", 0.3673, 0.1988, 0.1952], ["O", "2i", 0.3726, 0.5858, 0.8818], ["O", "2i", 0.4075, 0.0739, 0.7874], ["O", "2i", 0.4597, 0.5171, 0.2851]], "relaxed_in": "r²SCAN", "starting_structure": "a measured one from the Crystallography Open Database"}, "ground_state": {"method": "r²SCAN", "program": "our DFT code", "energy_above_hull_meV_per_atom": 0, "magnetic_order": "none"}, "run_times": {"this_property": ["Our DFT code, r²SCAN single point with Bader charges (48 atoms, 90 k-points): 54 s on 16 vCPUs (AMD EPYC)."]}}